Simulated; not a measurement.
{"formula": "Pd5Sn2", "space_group": "Cccm", "property": "orbital make-up of the electronic states", "method": {"name": "r²SCAN, with Löwdin's projections of the states", "program": "our DFT code", "known_error": "In our tests on 61 crystals, our DFT code and VASP agreed within 0.05 eV on a centre and 1 point on a share nine times in ten, but another choice of orbitals often changes a share by 10 to 60% of itself, and typically moves a centre by 0.1 eV, or by 0.3 for an early metal's d and 0.7 for a metal's p."}, "notes": ["Our DFT code projects the states on free atoms' orbitals, made orthogonal by Löwdin's method, and our own script averages over energy, so counts and shares are approximate.", "A shell's centre is the mean energy of the middle 80% of its filled states, over all its element's atoms, and its marks are the means around their 10% and 90% points. Its count includes its share of the bonds, so a formally empty shell has one too.", "Energies are from the Fermi level, and states are counted down to −12 eV, or −17 for Sn 5s and Sn 5p. A shell may have gaps between its marks, so its centre is a mean and needn't be a level. Weight in a distant band can pull a mark far out, and the centre too.", "Densities of states are of both spins, and are converged to about 5%, except beside narrow peaks and in dips. Those at the Fermi level are averaged over about 0.1 eV, so beside a steep edge they take in its tail.", "The rest of the states lies in shells that aren't named, such as most elements' outer s, or in no orbital, as between the atoms. Most metals' empty p shells aren't projected on, so their neighbours' counts and shares take in part of that weight.", "These states are calculated without spin–orbit coupling, which would split Sn 5p."], "structure": {"cell": {"a": 6.537, "b": 12.68, "c": 5.676}, "sites": [["Pd", "4a", 0, 0, 0.25], ["Pd", "8h", 0, 0.2283, 0.25], ["Pd", "8l", 0.1897, 0.3914, 0], ["Sn", "8l", 0.2179, 0.6109, 0]], "relaxed_in": "r²SCAN", "starting_structure": "a calculated one from the Alexandria database"}, "values": {"filled_shells": {"Pd 4d": {"electrons_per_atom": 9.4, "centre_eV": -2.94, "lower_mark_eV": -4.8, "upper_mark_eV": -1.3}, "Sn 5s": {"electrons_per_atom": 1.4, "centre_eV": -7.92, "lower_mark_eV": -9.6, "upper_mark_eV": -1.8}, "Sn 5p": {"electrons_per_atom": 2.5, "centre_eV": -3.96, "lower_mark_eV": -5.9, "upper_mark_eV": -0.8}}, "states_at_the_fermi_level_per_eV_per_atom": 0.37, "mean_states_per_eV_per_atom_in_ranges_from_the_fermi_level": {"−1.5 to 0 eV": 0.76, "−0.3 to 0 eV": 0.44, "0 to 0.3 eV": 0.31, "0 to 1.5 eV": 0.35}, "shares_at_the_fermi_level_percent": {"Pd 4d": 52, "Sn 5p": 29, "Sn 5s": 7, "the rest": 12}, "states_at_the_fermi_level_per_eV_per_atom_of_its_element": {"Pd 4d": 0.27, "Sn 5s": 0.089, "Sn 5p": 0.37}}, "ground_state": {"method": "r²SCAN", "program": "our DFT code", "energy_above_hull_meV_per_atom": 43, "magnetic_order": "none"}, "notes_on_the_results": {"notes": ["Within 1.5 eV of the Fermi level the density of states, per eV and atom and averaged over about 0.1 eV, is highest (1.43) at the lower end of that range. Within 1.5 eV of the Fermi level it is lowest (0.29) at +0.25 eV.", "The remaining notes are on the crystal's structure and ground state.", "Another structure of this formula, one from Alexandria in space group Ibam, lies 26 meV per atom below the crystal."]}, "run_times": {"this_property": ["Our DFT code, r²SCAN single point with density of states (14 atoms, 6×6×6 k-mesh, 12×12×12 k-mesh for the density of states): 85 s on 16 vCPUs (Intel Xeon)."]}}